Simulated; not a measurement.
{"formula": "YAuSi", "space_group": "P-6m2", "property": "band gap", "method": {"name": "HSE06, without phonons or spin–orbit coupling", "program": "dft", "known_error": "In our tests HSE06 closed several narrow gaps, of up to 0.3 eV, and an optical one of 0.75 eV. A zero can also be false where the real crystal has a lower symmetry."}, "caution": "The crystal's structure or ground state is in some doubt; see the notes after the results.", "values": {"band_gap_eV": 0.0, "band_gap_with_spin_orbit_eV": null}, "structure": {"cell": {"a": 4.219, "c": 4.044}, "sites": [["Y", "1a", 0, 0, 0], ["Au", "1d", "1/3", "2/3", 0.5], ["Si", "1f", "2/3", "1/3", 0.5]], "relaxed_in": "r²SCAN", "starting_structure": "a calculated one from the Alexandria database"}, "ground_state": {"method": "r²SCAN", "program": "dft", "energy_above_hull_meV_per_atom": 8, "band_gap_eV": 0.0, "band_gap_with_spin_orbit_eV": 0.0, "magnetic_order": "none"}, "notes_on_the_results": {"notes": ["HSE06 with spin–orbit coupling wasn't run, since so plain a metal would have no gap with it either.", "The remaining notes are on the crystal's structure and ground state.", "The crystal lies 8 meV per atom above another structure of this formula, a measured one (COD 1510299) in space group P6_3mc."]}, "run_times": {"this_property": ["HSE06 single point with band energies (3 atoms, 7×7×7 k-mesh, bands at 4 k-points): 14 s on 16 vCPUs (AMD EPYC)."]}}